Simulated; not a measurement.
{"case": "N in place of Ge at the interface of GaAs on Ge(110)", "method": "The results below are calculated by density functional theory, and not measured. Each follows the name of its functional. The learned potential PET-MAD relaxed 163 starting structures. From its lowest and displacements of the best, r²SCAN in our DFT code (PAW, 500 eV, Gaussian smearing of 0.1 eV) relaxed 25 to 0.02 eV/Å on a shifted 3×2 k-mesh, and gave the listed sites' values on 8×6. The cell keeps the clean superlattice's size. HSE06, also in our DFT code, ran on the whole cell at r²SCAN's structures. Its value is its difference from r²SCAN on 3×2, added to r²SCAN's. Taking that on 2×2 instead moves the energies and shifts that are given by up to 0.01 eV. Band edges are the bulk crystal's in the same functional, placed in the cell by the potential at its atoms. A site has spin only where a moment is given. Nothing has spin–orbit coupling.", "check_against_measurements": "Eight partition energies, of B, P and As between Si or Ge and SiGe and of Be and Zn at junctions on GaAs and InP, were compared with values worked out from measured concentrations, after scaling to the measured alloy where that differed. r²SCAN had the preferred side right in all eight and missed them by 0.05 eV (root mean square), and HSE06 by 0.07 eV, against 0.12 eV for guessing no preference. Arsenic was tested only against Ge, and the values on Si are means over two ordered alloys, of which that with 25% Ge gave P no preference. No measurement tested the segregation energies to the interface itself, the shifts, the offsets, any interstitial, any other dopant or host, or any other sort of junction.", "numerical_checks": "In 13 cases at such junctions, r²SCAN single points in VASP came within 0.02 eV of our DFT code's for one segregation energy each and any shift, and a finer k-mesh moved those by up to 0.02 eV. A longer search found no lower site for that energy. In eight more, with Li, Na, Cu, Br, Tl, Pb, Sc and Cd, r²SCAN in VASP came within 0.03 eV.", "limits": "This is one ordered interface at 0 K, with one dopant atom in each cell. It has no steps, dislocations, vacancies, clusters or second phases, which can dominate a real sample, and nothing tests whether so much of the dopant would dissolve.", "interface": "Calculated figures here are r²SCAN's, unless another method is named. The cell is a coherent (110) superlattice of 28 Å of Ge and 28 Å of GaAs, in the diamond and zinc-blende structures, at r²SCAN's lattice constant of Ge (a = 5.676 Å). The GaAs is stretched by 0.2% in the plane. Each interface has as many Ge–Ga as Ge–As bonds, and so is neutral. The atoms and the period were relaxed in r²SCAN from the ideal lattice's sites. No intermixed or stepped interface was tried, and there are no dislocations.", "definitions": "The segregation energy is that of the cell with N on the lowest site found at the interface, less that with it on the lowest found in one side's interior, both in place of Ge. It is negative where the dopant prefers the interface, which reaches from about 4.0 Å under the boundary to 4.0 Å over it. The boundary is the height at which Ge, below, meets GaAs. The energies in sites count from that lowest site at the interface. Every cell is neutral and has one dopant, so in an interior too the dopants form a sheet. Its carriers can pass to the other side, 1 to 2 nm away, so that reference isn't a bulk crystal's at a set Fermi level. The shift is the rise that the dopant gives to the bands of GaAs against those of Ge, from the electrostatic potential at each side's deep atoms, followed along its slope to the boundary. Only one of the cell's two interfaces is doped. An offset is the edge of GaAs less that of Ge. N was also tried as an interstitial, with DFT only where the potential put that near the lowest. Sites that replace different atoms are compared at the chemical potentials that the crystals Ge and GaAs set. It wasn't tried in place of As or Ga, where it may lie lower.", "warnings": ["There is no value at a lower density, so how far the results are from a lone dopant's is untested."], "dopant_density_in_1e14_per_cm2": 1.46, "segregation_energy_eV": {"from the interior of Ge": {"r2SCAN": -0.32, "HSE06": -0.33}}, "band_offset_shift_eV": {"r2SCAN": null, "HSE06": null}, "lowest_site_at_the_interface": {"relaxed_in": "r2SCAN", "place": "the first atomic layer of Ge", "sort": "in place of Ge", "height_over_the_boundary_A": -1.0, "neighbours": "3 Ge at 2.06 to 2.20 Å and 1 Ga at 2.07 Å", "replaces_atom": 79}, "band_offsets_eV": {"r2SCAN": {"clean": {"valence": -0.52, "conduction": 0.06}}, "HSE06": {"clean": {"valence": -0.56, "conduction": 0.02}}}, "sites": [{"relaxed_in": "r2SCAN", "place": "the interior of Ge", "sort": "in place of Ge", "height_over_the_boundary_A": -15.0, "neighbours": "4 Ge at 2.07 to 2.20 Å", "replaces_atom": 37, "counts_as_the_interface": false, "energy_eV": {"r2SCAN": 0.32, "HSE06": 0.33}}, {"relaxed_in": "r2SCAN", "place": "the fourth atomic layer of Ge", "sort": "in place of Ge", "height_over_the_boundary_A": -7.0, "neighbours": "4 Ge at 2.07 to 2.20 Å", "replaces_atom": 64, "counts_as_the_interface": false, "energy_eV": {"r2SCAN": 0.32}}, {"relaxed_in": "r2SCAN", "place": "the second atomic layer of Ge", "sort": "in place of Ge", "height_over_the_boundary_A": -3.0, "neighbours": "4 Ge at 2.06 to 2.21 Å", "replaces_atom": 73, "counts_as_the_interface": true, "energy_eV": {"r2SCAN": 0.29}, "band_offset_shift_eV": {"r2SCAN": null}}, {"relaxed_in": "r2SCAN", "place": "the second atomic layer of Ge", "sort": "in place of Ge", "height_over_the_boundary_A": -3.0, "neighbours": "4 Ge at 2.08 to 2.19 Å", "replaces_atom": 76, "counts_as_the_interface": true, "energy_eV": {"r2SCAN": 0.36}, "band_offset_shift_eV": {"r2SCAN": null}}, {"relaxed_in": "r2SCAN", "place": "the first atomic layer of Ge", "sort": "in place of Ge", "height_over_the_boundary_A": -1.7, "neighbours": "3 Ge at 1.92 to 1.95 Å", "replaces_atom": 82, "moved_off_that_site_A": 0.8, "counts_as_the_interface": true, "energy_eV": {"r2SCAN": 0.53}, "band_offset_shift_eV": {"r2SCAN": null}}, {"relaxed_in": "r2SCAN", "place": "the first atomic layer of Ge", "sort": "in place of Ge", "height_over_the_boundary_A": -1.0, "neighbours": "3 Ge at 2.06 to 2.20 Å and 1 Ga at 2.07 Å", "replaces_atom": 79, "counts_as_the_interface": true, "energy_eV": {"r2SCAN": 0.0, "HSE06": 0.0}, "band_offset_shift_eV": {"r2SCAN": null, "HSE06": null}}, {"relaxed_in": "r2SCAN", "place": "the interface", "sort": "as an interstitial", "height_over_the_boundary_A": -0.2, "neighbours": "2 Ge at 1.84 to 1.85 Å and 1 Ga at 1.89 Å", "largest_move_of_another_atom_A": 0.8, "counts_as_the_interface": true, "energy_eV": {"r2SCAN": 0.03}, "band_offset_shift_eV": {"r2SCAN": null}}], "change_in_an_electrons_potential_energy": {"about": "In r²SCAN, with the dopant on that lowest site: the median over the other atoms in slices of 4 Å, against the deep atoms of Ge.", "height_over_the_boundary_A": [-26, -22, -18, -14, -10, -6, -2, 2, 6, 10, 14, 18, 22, 26], "eV": [0.0, 0.0, 0.0, 0.0, 0.0, -0.01, -0.03, -0.01, 0.0, 0.0, 0.0, 0.01, 0.01, 0.01]}, "why_null": ["For r²SCAN's shift, HSE06's shift and a shift in sites: the doped cell has a partly filled band or bent bands, so that the shift depends on where it's read."], "structures": {"about": "Cartesian positions in Å, both relaxed in r²SCAN. The doped one has the lowest site at the interface, and began from PET-MAD's relaxed structure. Atoms count from 1.", "cell": [[6.9517, 0.0, 0.0], [0.0, 9.8311, 0.0], [0.0, 0.0, 56.123]], "boundary_z": 27.78, "clean": ["Ge 0.019 -0.013 0.738", "Ge 2.336 3.264 0.738", "Ge 4.653 6.541 0.738", "Ge 4.656 8.997 0.683", "Ge 0.021 2.443 0.683", "Ge 2.338 5.720 0.683", "Ge 1.227 8.964 2.706", "Ge 3.544 2.410 2.706", "Ge 5.861 5.687 2.706", "Ge 3.544 -0.049 2.719", "Ge 5.862 3.228 2.719", "Ge 1.227 6.505 2.719", "Ge 4.695 8.970 4.725", "Ge 0.060 2.416 4.725", "Ge 2.377 5.693 4.725", "Ge 0.061 -0.043 4.710", "Ge 2.378 3.234 4.710", "Ge 4.695 6.511 4.710", "Ge 3.538 -0.044 6.728", "Ge 5.855 3.233 6.728", "Ge 1.221 6.511 6.728", "Ge 1.220 8.970 6.718", "Ge 3.537 2.415 6.718", "Ge 5.854 5.692 6.718", "Ge 0.062 -0.043 8.726", "Ge 2.379 3.234 8.726", "Ge 4.696 6.511 8.726", "Ge 4.695 8.970 8.732", "Ge 0.061 2.416 8.732", "Ge 2.378 5.693 8.733", "Ge 1.219 8.970 10.732", "Ge 3.537 2.416 10.732", "Ge 5.854 5.693 10.732", "Ge 3.538 -0.043 10.737", "Ge 5.855 3.234 10.737", "Ge 1.220 6.511 10.737", "Ge 4.695 8.970 12.743", "Ge 0.060 2.416 12.743", "Ge 2.378 5.693 12.743", "Ge 0.061 -0.044 12.738", "Ge 2.379 3.234 12.738", "Ge 4.696 6.511 12.738", "Ge 3.537 -0.043 14.748", "Ge 5.854 3.234 14.748", "Ge 1.220 6.511 14.748", "Ge 1.219 8.970 14.744", "Ge 3.536 2.416 14.744", "Ge 5.853 5.693 14.744", "Ge 0.061 -0.043 16.750", "Ge 2.378 3.234 16.750", "Ge 4.696 6.511 16.750", "Ge 4.695 8.970 16.755", "Ge 0.060 2.416 16.755", "Ge 2.377 5.693 16.755", "Ge 1.218 8.970 18.755", "Ge 3.536 2.416 18.755", "Ge 5.853 5.693 18.755", "Ge 3.537 -0.043 18.761", "Ge 5.854 3.234 18.761", "Ge 1.219 6.511 18.761", "Ge 4.695 8.970 20.769", "Ge 0.060 2.416 20.769", "Ge 2.377 5.693 20.769", "Ge 0.061 -0.043 20.759", "Ge 2.378 3.234 20.759", "Ge 4.696 6.511 20.759", "Ge 3.536 -0.043 22.777", "Ge 5.853 3.234 22.777", "Ge 1.218 6.511 22.777", "Ge 1.218 8.970 22.762", "Ge 3.535 2.416 22.762", "Ge 5.852 5.694 22.762", "Ge 0.068 -0.048 24.769", "Ge 2.385 3.229 24.769", "Ge 4.702 6.506 24.769", "Ge 4.702 8.964 24.782", "Ge 0.067 2.410 24.782", "Ge 2.384 5.687 24.782", "Ge 1.179 8.997 26.805", "Ge 3.496 2.443 26.805", "Ge 5.813 5.721 26.805", "Ge 3.494 -0.013 26.750", "Ge 5.811 3.264 26.750", "Ge 1.176 6.541 26.750", "As 4.599 9.035 28.805", "As -0.036 2.481 28.805", "As 2.282 5.759 28.805", "Ga -0.019 0.012 28.759", "Ga 2.298 3.289 28.759", "Ga 4.615 6.566 28.759", "Ga 3.405 0.049 30.794", "Ga 5.722 3.326 30.794", "Ga 1.087 6.603 30.794", "As 1.091 9.059 30.805", "As 3.408 2.505 30.805", "As 5.725 5.782 30.805", "Ga -0.062 0.042 32.807", "Ga 2.255 3.319 32.807", "Ga 4.572 6.596 32.807", "As 4.573 9.054 32.792", "As -0.061 2.500 32.792", "As 2.256 5.777 32.792", "As 1.098 9.054 34.805", "As 3.415 2.500 34.805", "As 5.732 5.777 34.805", "Ga 3.414 0.042 34.797", "Ga 5.731 3.319 34.797", "Ga 1.097 6.596 34.797", "As 4.574 9.053 36.799", "As -0.061 2.499 36.799", "As 2.257 5.776 36.800", "Ga -0.061 0.042 36.806", "Ga 2.256 3.319 36.806", "Ga 4.573 6.596 36.806", "Ga 3.414 0.042 38.802", "Ga 5.732 3.319 38.802", "Ga 1.097 6.596 38.802", "As 1.098 9.053 38.806", "As 3.416 2.499 38.806", "As 5.733 5.776 38.806", "Ga -0.061 0.042 40.807", "Ga 2.256 3.319 40.807", "Ga 4.573 6.596 40.807", "As 4.574 9.053 40.804", "As -0.060 2.499 40.804", "As 2.257 5.776 40.804", "As 1.098 9.053 42.808", "As 3.416 2.499 42.808", "As 5.733 5.776 42.808", "Ga 3.415 0.042 42.805", "Ga 5.732 3.319 42.805", "Ga 1.097 6.596 42.805", "As 4.574 9.053 44.806", "As -0.060 2.499 44.806", "As 2.257 5.776 44.806", "Ga -0.061 0.042 44.810", "Ga 2.256 3.319 44.810", "Ga 4.573 6.596 44.810", "Ga 3.414 0.042 46.806", "Ga 5.732 3.319 46.806", "Ga 1.097 6.596 46.806", "As 1.098 9.054 46.812", "As 3.415 2.500 46.812", "As 5.733 5.777 46.812", "Ga -0.062 0.042 48.815", "Ga 2.255 3.319 48.815", "Ga 4.573 6.596 48.815", "As 4.574 9.054 48.806", "As -0.061 2.500 48.806", "As 2.257 5.777 48.806", "As 1.098 9.054 50.819", "As 3.415 2.500 50.820", "As 5.732 5.777 50.820", "Ga 3.414 0.043 50.805", "Ga 5.731 3.320 50.805", "Ga 1.097 6.597 50.805", "As 4.567 9.059 52.807", "As -0.068 2.505 52.807", "As 2.250 5.782 52.807", "Ga -0.071 0.049 52.818", "Ga 2.246 3.326 52.818", "Ga 4.564 6.603 52.818", "Ga 3.457 0.012 54.852", "Ga 5.774 3.289 54.852", "Ga 1.140 6.566 54.852", "As 1.124 9.036 54.806", "As 3.441 2.481 54.806", "As 5.758 5.758 54.806"], "doped": ["Ge 0.021 -0.014 0.759", "Ge 2.338 3.263 0.758", "Ge 4.655 6.540 0.758", "Ge 4.656 8.998 0.704", "Ge 0.022 2.444 0.703", "Ge 2.339 5.721 0.703", "Ge 1.227 8.965 2.735", "Ge 3.544 2.411 2.733", "Ge 5.862 5.688 2.733", "Ge 3.547 -0.049 2.746", "Ge 5.864 3.228 2.745", "Ge 1.230 6.505 2.745", "Ge 4.695 8.971 4.760", "Ge 0.061 2.417 4.759", "Ge 2.378 5.694 4.758", "Ge 0.063 -0.043 4.747", "Ge 2.380 3.234 4.744", "Ge 4.698 6.511 4.744", "Ge 3.540 -0.044 6.770", "Ge 5.857 3.233 6.768", "Ge 1.223 6.510 6.768", "Ge 1.220 8.970 6.763", "Ge 3.537 2.416 6.758", "Ge 5.855 5.693 6.758", "Ge 0.064 -0.044 8.779", "Ge 2.381 3.233 8.771", "Ge 4.698 6.510 8.771", "Ge 4.696 8.970 8.782", "Ge 0.061 2.416 8.778", "Ge 2.378 5.694 8.777", "Ge 1.220 8.971 10.796", "Ge 3.537 2.417 10.784", "Ge 5.854 5.693 10.784", "Ge 3.541 -0.044 10.794", "Ge 5.857 3.233 10.789", "Ge 1.222 6.510 10.788", "Ge 4.696 8.970 12.808", "Ge 0.061 2.416 12.801", "Ge 2.378 5.694 12.798", "Ge 0.065 -0.045 12.814", "Ge 2.380 3.233 12.796", "Ge 4.698 6.510 12.795", "Ge 3.541 -0.044 14.822", "Ge 5.856 3.232 14.811", "Ge 1.221 6.510 14.809", "Ge 1.220 8.971 14.834", "Ge 3.536 2.416 14.807", "Ge 5.854 5.692 14.805", "Ge 0.067 -0.044 16.858", "Ge 2.380 3.233 16.816", "Ge 4.696 6.509 16.814", "Ge 4.697 8.969 16.835", "Ge 0.061 2.415 16.824", "Ge 2.377 5.694 16.817", "Ge 1.222 8.970 18.886", "Ge 3.536 2.414 18.823", "Ge 5.851 5.693 18.821", "Ge 3.545 -0.046 18.851", "Ge 5.854 3.233 18.830", "Ge 1.217 6.512 18.825", "Ge 4.701 8.968 20.868", "Ge 0.059 2.415 20.842", "Ge 2.374 5.694 20.825", "Ge 0.067 -0.039 20.922", "Ge 2.376 3.236 20.823", "Ge 4.694 6.500 20.831", "Ge 3.557 -0.019 22.881", "Ge 5.859 3.195 22.862", "Ge 1.205 6.517 22.821", "Ge 1.228 8.965 22.966", "Ge 3.520 2.446 22.840", "Ge 5.848 5.671 22.833", "Ge 0.128 -0.133 25.111", "Ge 2.353 3.298 24.841", "Ge 4.665 6.516 24.804", "Ge 4.659 8.965 24.922", "Ge 0.088 2.364 24.884", "Ge 2.329 5.781 24.855", "N 1.113 9.001 26.783", "Ge 3.467 2.432 26.819", "Ge 5.798 5.777 26.826", "Ge 3.172 -0.053 26.762", "Ge 5.805 3.292 26.769", "Ge 1.089 6.858 26.755", "As 4.592 9.052 28.685", "As -0.012 2.408 28.736", "As 2.223 5.845 28.738", "Ga 0.088 -0.096 28.427", "Ga 2.266 3.350 28.710", "Ga 4.568 6.589 28.753", "Ga 3.436 0.064 30.703", "Ga 5.728 3.287 30.731", "Ga 1.077 6.609 30.757", "As 1.104 9.057 30.618", "As 3.396 2.527 30.748", "As 5.722 5.759 30.754", "Ga -0.056 0.046 32.661", "Ga 2.258 3.322 32.760", "Ga 4.572 6.583 32.752", "As 4.580 9.049 32.712", "As -0.057 2.499 32.739", "As 2.251 5.780 32.748", "As 1.098 9.057 34.692", "As 3.416 2.498 34.758", "As 5.731 5.776 34.759", "Ga 3.421 0.039 34.725", "Ga 5.731 3.316 34.748", "Ga 1.094 6.599 34.748", "As 4.574 9.053 36.738", "As -0.059 2.499 36.752", "As 2.254 5.779 36.754", "Ga -0.057 0.041 36.718", "Ga 2.257 3.319 36.760", "Ga 4.573 6.594 36.761", "Ga 3.417 0.041 38.749", "Ga 5.733 3.317 38.760", "Ga 1.098 6.596 38.760", "As 1.097 9.055 38.738", "As 3.415 2.500 38.765", "As 5.732 5.776 38.766", "Ga -0.059 0.041 40.754", "Ga 2.258 3.319 40.772", "Ga 4.574 6.595 40.772", "As 4.574 9.054 40.760", "As -0.060 2.500 40.767", "As 2.256 5.778 40.768", "As 1.097 9.055 42.768", "As 3.415 2.500 42.779", "As 5.732 5.777 42.779", "Ga 3.417 0.041 42.770", "Ga 5.733 3.318 42.775", "Ga 1.099 6.596 42.775", "As 4.573 9.054 44.780", "As -0.061 2.500 44.783", "As 2.256 5.778 44.784", "Ga -0.059 0.041 44.780", "Ga 2.258 3.319 44.787", "Ga 4.575 6.595 44.787", "Ga 3.416 0.042 46.788", "Ga 5.733 3.319 46.791", "Ga 1.099 6.596 46.791", "As 1.097 9.055 46.792", "As 3.415 2.501 46.797", "As 5.732 5.778 46.797", "Ga -0.060 0.042 48.804", "Ga 2.257 3.319 48.807", "Ga 4.574 6.596 48.807", "As 4.573 9.055 48.796", "As -0.061 2.501 48.798", "As 2.256 5.778 48.798", "As 1.098 9.055 50.817", "As 3.415 2.501 50.819", "As 5.732 5.778 50.819", "Ga 3.416 0.042 50.803", "Ga 5.733 3.319 50.804", "Ga 1.099 6.596 50.804", "As 4.567 9.060 52.813", "As -0.067 2.505 52.813", "As 2.250 5.783 52.813", "Ga -0.068 0.048 52.824", "Ga 2.249 3.325 52.824", "Ga 4.566 6.602 52.824", "Ga 3.460 0.011 54.866", "Ga 5.777 3.288 54.866", "Ga 1.142 6.565 54.866", "As 1.124 9.036 54.820", "As 3.441 2.482 54.820", "As 5.759 5.759 54.820"]}, "run_times": ["r²SCAN relaxation in our DFT code, 27 runs (168 to 169 atoms): 237 to 1,083 s each on 16 vCPUs (AMD EPYC, Intel Xeon).", "search of the dopant's sites with the learned potential PET-MAD (168 atoms): 463 s on 16 vCPUs (AMD EPYC).", "r²SCAN single point in our DFT code, 13 runs (2 to 168 atoms): 6 to 626 s each on 16 vCPUs (AMD EPYC).", "r²SCAN single point in our DFT code, 9 runs (168 to 169 atoms): 528 to 856 s each on 32 vCPUs (AMD EPYC).", "run in our DFT code that needed a larger machine (169 atoms): 827 s on 16 vCPUs (AMD EPYC).", "HSE06 single point in our DFT code, 3 runs (168 atoms): 165 to 231 s each on 60 vCPUs (AMD EPYC, Intel Xeon).", "HSE06 single point in our DFT code, 3 runs (168 atoms): 184 to 200 s each on 32 vCPUs (AMD EPYC).", "r²SCAN band edges of a bulk crystal in our DFT code, 4 runs (2 atoms): 4 to 11 s each on 16 vCPUs (AMD EPYC).", "HSE06 band edges of a bulk crystal in our DFT code, 2 runs (2 atoms): 6 to 10 s each on 16 vCPUs (AMD EPYC)."]}